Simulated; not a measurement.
{"property": "hyperfine couplings of a paramagnetic defect, as ESR and ENDOR would see them", "host": "zircon, ZrSiO₄", "formula": "ZrSiO4", "defect": "Al on a site of Si next to Al on a site of Si", "symbol": "Al_Si–Al_Si", "charge": -1, "spin_S": "1/2", "method": "Every coupling is calculated by DFT, and not measured, in the plane-wave PAW program VASP 6.6.1 (a patched build), with the tensors as in Szász, Hornos, Marsman and Gali (Phys. Rev. B 88, 075202). Each is under its method's name: the screened hybrid HSE06; DD-PBE0, an unscreened hybrid with a share of 1/ε∞ = 0.257 of exact exchange (with ε∞ from r²SCAN in our DFT code); the meta-GGA r²SCAN; or the GGA PBEsol. With less exact exchange a trapped carrier tends to spread further. The cell has 180 sites, on r²SCAN's lattice from our DFT code, with the Γ point alone, a cutoff of 400 eV and the PAW files Al_GW, O, Si_GW and Zr_sv_GW. The starting structure and the spin came from an earlier search over sites, shapes and spins, in r²SCAN and HSE06 in our DFT code. HSE06 relaxed it at that spin, aiming at forces under 0.05 eV/Å. Each method was then made self-consistent at that one structure and spin, from HSE06's orbitals. The contact term includes VASP's perturbative term for the core's polarisation at O, which VASP finds with a GGA's potential in every method. It leaves out the frozen core's polarisation at Al, Si and Zr. The calculation is scalar-relativistic, with no spin–orbit coupling, and so has no g shift and no orbital term. It has no vibrations either. Nuclear spins, moments and abundances are from EasySpin's table, after Stone (IAEA INDC(NDS)-0658 and 0650).", "lab_check": "For nuclei other than transition-metal guests' own, the method passed its check against 73 measured couplings of 45 centres: HSE06's median error in a coupling's size was 7%, with 65 within 30%. DD-PBE0's was 7%, r²SCAN's 10% and PBEsol's 19%. HSE06's median error in 16 measured quadrupole couplings' sizes was 8%, and 58 of 71 centres had the point group of their source's model. Signs weren't checked, and many of the measured values were read from abstracts or from others' tables. Another 8 measured centres have no finished calculation.", "known_error": "In tests in HSE06 on a few centres, the largest coupling of the atom with the most spin changed by up to 7% in a cell twice as large (5 centres, in SiC, AlN, Si₃N₄ and HfO₂), by up to 3% with a higher cutoff and finer grids (9 centres), and by under 1% when relaxed further (10). In the first two of those tests, weaker couplings changed by up to 11% and 6%. All of those were at the Γ point. For five more centres in smaller cells of InGaZnO₄, In₂O₃ and ZnO, three of them at a mean-value point, the higher cutoff and finer grids changed none by over 4%. In narrower gaps the spin reaches further, and the errors are larger: for Se⁺ in Si, in PBEsol, 512 sites on a mesh changed the nearest Si's coupling by about 20%, and a weaker one by over a factor of two. Each PAW file was tested on a few small radicals or free ions, against all-electron X2C in PySCF in the same functional, with the coupling's operator by our own code. Each isotope below has VASP's error in a for the worst test with s-like spin, and for the worst with pure p or d spin, whose a comes from polarisation alone, where there was such a test. Those errors are percentages of the all-electron HSE06 value, and a positive one lies on the side away from zero. With p or d spin, much of r²SCAN's and PBEsol's difference from HSE06 in a is this error in the core's treatment, so b and the atoms' spins compare the functionals more fairly. The field gradients weren't tested in that way. Quadrupole couplings of B, Zn, Ga, Ge and In may be somewhat off. Searching 61 defects again, with three times the random moves, found a lower state at 7 of their 183 stable charges (4%).", "definitions": "Couplings are for H = S·A·I, with the state's whole spin S, and include the sign of the isotope's magnetic moment. The isotropic part a is the contact term. The axial part b is half of the dipolar principal value of largest size, so an axial tensor has a + 2b along its axis and a − b across it. At g = 2, 28.0 MHz splits a line by 1 mT. Vzz is the electric field gradient's principal value of largest size, and η is |Vxx − Vyy|/|Vzz|. In the methods other than HSE06, b and Vzz are from the principal values whose axes lie nearest to HSE06's. An atom's spin is the net spin, in electrons, of all the space that is nearer to it than to any other atom, so a vacancy's is shared among its neighbours. The parts by angular momentum are those within its PAW sphere, which misses much of a diffuse orbital and can take in some of a neighbour's. Places are in Å from the defect's middle. They and the axes are in the Cartesian frame of the primitive cell below. A small v is a vacancy.", "notes": ["In the search this charge was never the lowest, at any Fermi level in the gap, so it would be seen only out of equilibrium, as after light or irradiation.", "The quadrupole coupling of Al may be somewhat too small, through its PAW file.", "A small a of Zr is rough, and wasn't used in finding the point group. The couplings were calculated with VASP's fine grid doubled. "], "structure_in_HSE06": {"in_words": "One Al lies on a 4-fold site of Si, with 4 O at 1.73 Å. One Al lies on a 4-fold site of Si, with 4 O at 1.70 to 1.81 Å. Those two atoms are 3.73 Å apart.", "atoms_as_element_x_y_z_spin": ["Al 0.00 1.72 -0.71 0.00", "Al 0.00 -1.72 0.71 -0.01", "O -1.27 -1.59 -0.41 0.02", "O 1.28 -1.59 -0.41 0.02", "O 0.00 -2.85 2.00 0.01", "O 0.00 0.49 -1.92 0.00", "O 0.00 3.00 -1.88 0.00", "O -1.25 1.73 0.49 0.03", "O 1.25 1.72 0.49 0.03", "O 0.00 -0.33 1.87 0.83", "Zr 0.00 -1.53 -2.26 0.00", "Zr 0.00 1.74 -3.69 0.00"]}, "spin_on_all_atoms_by_element": {"HSE06": {"Al": -0.01, "O": 1.03, "Si": 0.0, "Zr": -0.02}, "DD-PBE0": {"Al": -0.01, "O": 1.03, "Si": 0.0, "Zr": -0.02}, "r²SCAN": {"Al": -0.01, "O": 1.05, "Si": 0.0, "Zr": -0.03}, "PBEsol": {"Al": -0.01, "O": 1.04, "Si": 0.0, "Zr": -0.03}}, "isotopes": {"²⁷Al": {"I": "5/2", "γ/2π_MHz/T": 11.103, "Q_barn": 0.1466, "natural_abundance_percent": 100.0, "tests_on_radicals": {"with s-like spin": {"all_electron_a_in_HSE06_MHz": 640, "VASP's_error_percent": {"HSE06": -1, "r²SCAN": -5, "PBEsol": 0}}, "with pure p spin": {"all_electron_a_in_HSE06_MHz": -118, "VASP's_error_percent": {"HSE06": 4, "r²SCAN": 11, "PBEsol": -4}}, "VASP's_error_in_b_in_HSE06_percent": 0}}, "¹⁷O": {"I": "5/2", "γ/2π_MHz/T": -5.774, "Q_barn": -0.0256, "natural_abundance_percent": 0.038, "tests_on_radicals": {"with s-like spin": {"all_electron_a_in_HSE06_MHz": -275, "VASP's_error_percent": {"HSE06": 3, "r²SCAN": 15, "PBEsol": 6}}, "with pure p spin": {"all_electron_a_in_HSE06_MHz": -58.8, "VASP's_error_percent": {"HSE06": 5, "r²SCAN": 69, "PBEsol": 19}}, "VASP's_error_in_b_in_HSE06_percent": 2}}, "⁹¹Zr": {"I": "5/2", "γ/2π_MHz/T": -3.975, "Q_barn": -0.176, "natural_abundance_percent": 11.22, "tests_on_radicals": {"with pure d spin": {"all_electron_a_in_HSE06_MHz": 241, "VASP's_error_percent": {"HSE06": 16, "r²SCAN": 58}}, "with s-like spin": {"all_electron_a_in_HSE06_MHz": -255, "VASP's_error_percent": {"HSE06": -12, "r²SCAN": -9, "PBEsol": -10}}, "VASP's_error_in_b_in_HSE06_percent": 0}}, "²⁹Si": {"I": "1/2", "γ/2π_MHz/T": -8.465, "natural_abundance_percent": 4.6832, "tests_on_radicals": {"with s-like spin": {"all_electron_a_in_HSE06_MHz": -416, "VASP's_error_percent": {"HSE06": 1, "r²SCAN": -5, "PBEsol": 2}}, "with pure p spin": {"all_electron_a_in_HSE06_MHz": -145, "VASP's_error_percent": {"HSE06": 3, "r²SCAN": -15, "PBEsol": 8}}, "VASP's_error_in_b_in_HSE06_percent": -1}}}, "about_the_shells": "No symmetry was imposed on the runs. The approximate point group has those of the crystal's operations that keep the nearby atoms within 0.07 Å (0.2 Å in a flexible network, if its bonds match), and the main spins and their couplings within 15%, in HSE06 or on a mesh if one was run. Spins and tensors are averaged over it, since the supercell and its k-point often have less symmetry than the defect. Where they split like nuclei by more than that, the group found is too low. A shell is the nuclei of one element that lie about as far from the defect's middle and whose principal values match within about 5% of the largest, by symmetry or by chance. Its values are their mean, and its place, neighbours and axis are those of one of them. Only the defect's own atoms, those with the most spin and the most strongly coupled are given, and none that lies nearly as close to the defect's image in the next cell. The values are for one frozen structure, whose spin can be gathered on fewer atoms than ESR finds. A real centre that hops or tunnels between like distortions shows their average, and one on another of the host's sites may differ.", "approximate_point_group": "Cs", "shells": [{"nucleus": "²⁷Al", "count": 1, "role": "the defect's own", "place_Å": "0.00 -1.72 0.71", "from_the_nearest_atom_with_the_most_spin_Å": 1.81, "neighbours": "4 O at 1.70 to 1.81 Å", "spin_on_each_atom": {"HSE06": -0.005, "DD-PBE0": -0.005, "r²SCAN": -0.008, "PBEsol": -0.005}, "spin_in_its_sphere_in_HSE06": {"s": -0.003, "p": -0.006}, "isotropic_a_MHz": {"HSE06": -21.6, "DD-PBE0": -21.5, "r²SCAN": -21.6, "PBEsol": -17.1}, "axial_b_MHz": {"HSE06": 1.41, "DD-PBE0": 1.42, "r²SCAN": 1.03, "PBEsol": 0.75}, "principal_values_in_HSE06_MHz": [-23.4, -22.6, -18.7], "axis_of_b_in_HSE06": "0.00 0.67 0.74", "quadrupole_coupling_eQVzz/h_MHz": {"HSE06": 13.2, "DD-PBE0": 13.3, "r²SCAN": 11.6, "PBEsol": 10.8}, "η_in_HSE06": 0.91}, {"nucleus": "²⁷Al", "count": 1, "role": "the defect's own", "place_Å": "0.00 1.72 -0.71", "from_the_nearest_atom_with_the_most_spin_Å": 3.3, "neighbours": "4 O at 1.73 Å", "spin_on_each_atom": {"HSE06": -0.001, "DD-PBE0": -0.001, "r²SCAN": -0.002, "PBEsol": -0.002}, "spin_in_its_sphere_in_HSE06": {"p": -0.001}, "isotropic_a_MHz": {"HSE06": -2.67, "DD-PBE0": -2.52, "r²SCAN": -5.32, "PBEsol": -5.82}, "axial_b_MHz": {"HSE06": 0.42, "DD-PBE0": 0.42, "r²SCAN": 0.34, "PBEsol": 0.28}, "principal_values_in_HSE06_MHz": [-3.28, -2.9, -1.84], "axis_of_b_in_HSE06": "0.00 -0.53 0.85", "quadrupole_coupling_eQVzz/h_MHz": {"HSE06": -9.69, "DD-PBE0": -9.71, "r²SCAN": -9.26, "PBEsol": -9.48}, "η_in_HSE06": 0.1}, {"nucleus": "¹⁷O", "count": 1, "role": "the one with the most spin in HSE06", "place_Å": "0.00 -0.33 1.87", "neighbours": "1 Al at 1.81 Å and 2 Zr at 2.22 to 2.34 Å", "spin_on_each_atom": {"HSE06": 0.828, "DD-PBE0": 0.838, "r²SCAN": 0.651, "PBEsol": 0.47}, "spin_in_its_sphere_in_HSE06": {"s": 0.012, "p": 0.659}, "isotropic_a_MHz": {"HSE06": -46.2, "DD-PBE0": -46.8, "r²SCAN": -76.3, "PBEsol": -17.1}, "core's_part_of_a_in_HSE06_MHz": 104, "axial_b_MHz": {"HSE06": -123, "DD-PBE0": -124, "r²SCAN": -97.8, "PBEsol": -68.4}, "principal_values_in_HSE06_MHz": [-292, 77.8, 75.6], "axis_of_b_in_HSE06": "1.00 0.00 0.00", "quadrupole_coupling_eQVzz/h_MHz": {"HSE06": -14.2, "DD-PBE0": -14.5, "r²SCAN": -10.7, "PBEsol": -6.66}, "η_in_HSE06": 0.16}, {"nucleus": "¹⁷O", "count": 2, "place_Å": "-1.25 1.73 0.49", "from_the_nearest_atom_with_the_most_spin_Å": 2.78, "neighbours": "1 Al at 1.73 Å and 2 Zr at 2.05 to 2.20 Å", "spin_on_each_atom": {"HSE06": 0.034, "DD-PBE0": 0.032, "r²SCAN": 0.061, "PBEsol": 0.07}, "spin_in_its_sphere_in_HSE06": {"s": 0.001, "p": 0.031}, "isotropic_a_MHz": {"HSE06": -4.33, "DD-PBE0": -4.18, "r²SCAN": -7.92, "PBEsol": -3.47}, "core's_part_of_a_in_HSE06_MHz": 4.96, "axial_b_MHz": {"HSE06": -6.11, "DD-PBE0": -5.79, "r²SCAN": -9.98, "PBEsol": -10.8}, "principal_values_in_HSE06_MHz": [-16.5, 1.91, 1.64], "axis_of_b_in_HSE06": "-0.22 0.90 -0.37", "quadrupole_coupling_eQVzz/h_MHz": {"HSE06": 0.78, "DD-PBE0": 0.78, "r²SCAN": 0.43, "PBEsol": 0.07}, "η_in_HSE06": 0.99}, {"nucleus": "¹⁷O", "count": 2, "place_Å": "-2.07 -1.53 3.33", "from_the_nearest_atom_with_the_most_spin_Å": 2.79, "neighbours": "1 Si at 1.63 Å and 2 Zr at 2.13 to 2.32 Å", "spin_on_each_atom": {"HSE06": 0.028, "DD-PBE0": 0.027, "r²SCAN": 0.036, "PBEsol": 0.038}, "spin_in_its_sphere_in_HSE06": {"s": 0.001, "p": 0.026}, "isotropic_a_MHz": {"HSE06": -4.97, "DD-PBE0": -4.97, "r²SCAN": -5.86, "PBEsol": -2.59}, "core's_part_of_a_in_HSE06_MHz": 4.2, "axial_b_MHz": {"HSE06": -5.31, "DD-PBE0": -5.18, "r²SCAN": -6.4, "PBEsol": -6.19}, "principal_values_in_HSE06_MHz": [-15.6, 0.41, 0.27], "axis_of_b_in_HSE06": "0.60 0.62 -0.51", "quadrupole_coupling_eQVzz/h_MHz": {"HSE06": 2.82, "DD-PBE0": 2.82, "r²SCAN": 2.47, "PBEsol": 2.26}, "η_in_HSE06": 0.9}, {"nucleus": "⁹¹Zr", "count": 1, "place_Å": "0.00 1.84 2.29", "from_the_nearest_atom_with_the_most_spin_Å": 2.22, "neighbours": "8 O at 2.08 to 2.32 Å", "spin_on_each_atom": {"HSE06": -0.012, "DD-PBE0": -0.011, "r²SCAN": -0.013, "PBEsol": -0.01}, "spin_in_its_sphere_in_HSE06": {"s": -0.002, "p": -0.001, "d": -0.009}, "isotropic_a_MHz": {"HSE06": 9.4, "DD-PBE0": 8.87, "r²SCAN": 7.58, "PBEsol": 5.92}, "axial_b_MHz": {"HSE06": 0.55, "DD-PBE0": 0.56, "r²SCAN": 0.47, "PBEsol": 0.3}, "principal_values_in_HSE06_MHz": [10.5, 9.05, 8.65], "axis_of_b_in_HSE06": "0.00 0.96 0.28", "quadrupole_coupling_eQVzz/h_MHz": {"HSE06": 12.4, "DD-PBE0": 12.6, "r²SCAN": 10.4, "PBEsol": 7.82}, "η_in_HSE06": 0.82}, {"nucleus": "⁹¹Zr", "count": 1, "place_Å": "0.00 -1.63 3.82", "from_the_nearest_atom_with_the_most_spin_Å": 2.34, "neighbours": "8 O at 2.11 to 2.34 Å", "spin_on_each_atom": {"HSE06": -0.011, "DD-PBE0": -0.01, "r²SCAN": -0.01, "PBEsol": -0.008}, "spin_in_its_sphere_in_HSE06": {"s": -0.001, "p": -0.001, "d": -0.007}, "isotropic_a_MHz": {"HSE06": 6.75, "DD-PBE0": 6.51, "r²SCAN": 5.35, "PBEsol": 4.17}, "axial_b_MHz": {"HSE06": 0.35, "DD-PBE0": 0.35, "r²SCAN": 0.39, "PBEsol": 0.29}, "principal_values_in_HSE06_MHz": [7.45, 6.56, 6.23], "axis_of_b_in_HSE06": "0.00 -0.63 0.78", "quadrupole_coupling_eQVzz/h_MHz": {"HSE06": -21.3, "DD-PBE0": -21.6, "r²SCAN": -17.7, "PBEsol": -13.9}, "η_in_HSE06": 0.04}, {"nucleus": "²⁹Si", "count": 2, "place_Å": "-3.30 -1.57 2.27", "from_the_nearest_atom_with_the_most_spin_Å": 3.55, "neighbours": "4 O at 1.62 to 1.63 Å", "spin_on_each_atom": {"HSE06": 0.0, "DD-PBE0": 0.0, "r²SCAN": -0.001, "PBEsol": -0.001}, "isotropic_a_MHz": {"HSE06": 1.06, "DD-PBE0": 1.02, "r²SCAN": 1.59, "PBEsol": 1.8}, "axial_b_MHz": {"HSE06": -0.3, "DD-PBE0": -0.31, "r²SCAN": -0.23, "PBEsol": -0.16}, "principal_values_in_HSE06_MHz": [1.39, 1.32, 0.45], "axis_of_b_in_HSE06": "0.92 0.37 -0.10"}], "agreement_between_methods": {"about": "Each is against HSE06. The overlap is 1 − Σ|s − s′|/Σ(|s| + |s′|) over all atoms, and is 1 where their spins are the same. The counts and the mean are over the shells above that have a principal value of 5 MHz or more in HSE06, and the mean is of the changes' sizes, in the principal value whose axis lies nearest to that of HSE06's largest. DD-PBE0 has nearly HSE06's share of exact exchange in this host, so their agreement is little test.", "DD-PBE0": {"overlap_of_the_atoms'_spins": 0.99, "shells_with_the_same_sign_of_a": "6 of 6", "same_strongest_shell": true, "mean_change_in_the_largest_principal_value_percent": 3}, "r²SCAN": {"overlap_of_the_atoms'_spins": 0.82, "shells_with_the_same_sign_of_a": "6 of 6", "same_strongest_shell": true, "mean_change_in_the_largest_principal_value_percent": 22}, "PBEsol": {"overlap_of_the_atoms'_spins": 0.65, "shells_with_the_same_sign_of_a": "6 of 6", "same_strongest_shell": true, "mean_change_in_the_largest_principal_value_percent": 33}}, "host_crystal": {"space_group": "I4_1/amd", "primitive_cell_Å": ["3.3114 3.3114 2.9940", "-3.3114 -3.3114 2.9940", "3.3114 -3.3114 -2.9940"], "supercell_matrix": [[-3, -2, -2], [2, 0, -1], [0, -1, 2]], "nearest_image_Å": 13.8}, "run_times": ["a rough start in PBEsol or PBEsol+U, an HSE06 relaxation, and the couplings in HSE06 and then in the three other methods, in VASP (180 atoms): 14,798 s on 16 vCPUs (Intel Xeon)."]}